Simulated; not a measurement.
{"formula": "LiMgPd2Al2", "space_group": "P-3m1", "property": "electric field gradients and quadrupole couplings", "method": {"name": "r²SCAN", "program": "our DFT code", "known_error": "In our tests on 74 crystals, 83 quadrupole couplings of various elements lay typically 10% from the measured ones, and within 25% four times in five, though small ones can be far off."}, "notes": ["The gradients are for atoms at rest. Vzz is the tensor's principal value of largest size. A coupling is the size of eQVzz/h, for the isotope's tabulated quadrupole moment Q (Stone, IAEA, INDC(NDS)-0833, 2021).", "The gradient at Pd is what is left of large parts that cancel. In our repeats of gradients over 0.3 × 10²¹ V/m² that passed our other checks, our DFT code's and VASP's sizes differed by over a quarter at 3 of 36 sites of Pd and 12 of 55 of Pt."], "caution": "Some of these results are doubtful; see the notes after them.", "structure": {"cell": {"a": 4.372, "c": 5.298}, "sites": [["Li", "1a", 0, 0, 0], ["Mg", "1b", 0, 0, 0.5], ["Pd", "2d", "1/3", "2/3", 0.318], ["Al", "2d", "1/3", "2/3", 0.8306]], "relaxed_in": "r²SCAN", "starting_structure": "a calculated one from the Alexandria database"}, "values": {"sites": {"Li": {"Vzz_1e21_V_per_m2": 0.06, "asymmetry": 0.0, "isotope": "7Li", "quadrupole_coupling_size_MHz": 0.061, "highest_NQR_line_MHz": 0.03}, "Mg": {"Vzz_1e21_V_per_m2": 1.7, "asymmetry": 0.0, "isotope": "25Mg", "quadrupole_coupling_size_MHz": 8.19, "highest_NQR_line_MHz": 2.46}, "Pd": {"Vzz_1e21_V_per_m2": -0.97, "asymmetry": 0.0, "isotope": "105Pd", "quadrupole_coupling_size_MHz": 15.4, "highest_NQR_line_MHz": 4.63}, "Al": {"Vzz_1e21_V_per_m2": -1.23, "asymmetry": 0.0, "Vzz_axis": "along c (towards a neighbouring Pd)", "isotope": "27Al", "quadrupole_coupling_size_MHz": 4.35, "highest_NQR_line_MHz": 1.31}}}, "ground_state": {"method": "r²SCAN", "program": "our DFT code", "energy_above_hull_meV_per_atom": 0, "magnetic_order": "none"}, "notes_on_the_results": {"notes": ["By Löwdin's projections, Al's p orbital along the axis of Vzz holds 0.93 electrons, and the two across it 0.85 each on average. These counts move charge from anions to cations, so they compare only between sites with like neighbours, and to about 0.03 electron. In our tests an imbalance of under 0.2 electron followed the gradient poorly.", "At Li, Mg and Pd, a coarser mesh of k-points may change the gradient by up to a quarter, or by 0.04 × 10²¹ V/m² where it is small."]}, "run_times": {"this_property": ["Our DFT code, r²SCAN single point with electric field gradients (6 atoms, 5,808 k-points): 12 s on 16 vCPUs (Intel Xeon).", "Our DFT code, r²SCAN single point with electric field gradients (6 atoms, 2,304 k-points): 7 s on 4 vCPUs (AMD EPYC).", "Our DFT code, r²SCAN single point (6 atoms, 1,152 k-points): 7 s on 4 vCPUs (AMD EPYC).", "Together these used 4.1 vCPU-minutes."]}}